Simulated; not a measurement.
{"formula": "Ta4Nb5Rh", "space_group": "P4/mmm", "property": "electric field gradients and quadrupole couplings", "method": {"name": "r²SCAN", "program": "dft", "known_error": "In our tests on 74 crystals, 83 quadrupole couplings of various elements lay typically 10% from the measured ones, and within 25% four times in five, though small ones can be far off."}, "notes": ["Spin–orbit coupling is left out, which can move the gradients at and beside Ta. In our tests it moved some heavy elements' by next to nothing, and Bi's in Bi₂Se₃ by over half."], "caution": "Some of these results are doubtful; see the notes after them.", "structure": {"cell": {"a": 3.279, "c": 16.343}, "sites": [["Ta", "2g", 0, 0, 0.1013], ["Ta", "2g", 0, 0, 0.3044], ["Nb", "1c", 0.5, 0.5, 0], ["Nb", "2h", 0.5, 0.5, 0.2053], ["Nb", "2h", 0.5, 0.5, 0.4048], ["Rh", "1b", 0, 0, 0.5]], "relaxed_in": "r²SCAN", "starting_structure": "a calculated one from the Alexandria database"}, "values": {"sites": null}, "ground_state": {"method": "r²SCAN", "program": "dft", "energy_above_hull_meV_per_atom": 68, "magnetic_order": "none"}, "notes_on_the_results": {"notes": ["The gradients are for atoms at rest. Vzz is the tensor's principal value of largest size, in 10²¹ V/m², and η its asymmetry. C_Q is the size of eQVzz/h, for ⁹³Nb, which has spin 9/2 and Q = −320 mb (Stone, IAEA, INDC(NDS)-0833, 2021). A site's number counts its element's sites in the structure's order. None is given as a value, since a gradient at Nb didn't settle.", "At Nb1, Vzz = +0.90 along c and η = 0, so ⁹³Nb has C_Q = 6.95 MHz and its highest NQR line at 1.16 MHz. A coarser mesh of k-points changes it by 12%.", "At Nb2, Vzz = +0.27 along c and η = 0, so ⁹³Nb has C_Q = 2.11 MHz and its highest NQR line at 0.352 MHz. A coarser mesh of k-points changes it by 16%.", "The gradient at Nb3 didn't settle, since its Vzz of about +0.05 changes by 0.06 on a coarser mesh of k-points.", "By Löwdin's projections, Nb1's d orbitals hold 4.43 electrons, and dxy + dx²−y² − (dxz + dyz)/2 − dz² is 0.00, with z along the axis of Vzz; Nb2's d orbitals hold 4.43 electrons, and dxy + dx²−y² − (dxz + dyz)/2 − dz² is +0.05, with z along the axis of Vzz. These counts move charge from anions to cations, so they compare only between sites with like neighbours, and to about 0.03 electron. A positive imbalance makes Vzz more positive, but uneven p orbitals, which aren't counted, often outweigh it.", "Vzz at other sites: Ta1 −0.19, Ta2 +10.9, Rh −10.6. Vzz at Ta1 is unsure, since it changes much with the k-points.", "At another element's site that isn't called unsure, a coarser mesh of k-points may change the gradient by up to a quarter, or by 0.04 × 10²¹ V/m² where it is small."]}, "run_times": {"this_property": ["r²SCAN single point with electric field gradients, 2 runs (10 atoms): 13 s (1,176 k-points) and 14 s (2,352 k-points) on 16 vCPUs (AMD EPYC).", "r²SCAN single point (10 atoms, 484 k-points): 23 s on 4 vCPUs (AMD EPYC).", "Together these used 8.7 vCPU-minutes."]}}